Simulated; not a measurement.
{"formula": "CsAuI3", "space_group": "I4/mmm", "property": "spin–orbit splittings at the band edges", "method": {"name": "r²SCAN with spin–orbit coupling", "program": "dft", "known_error": "In our tests on 11 semiconductors with no atom heavier than tellurium, r²SCAN's split-off energies were typically 5% under the measured ones (in Carrier and Wei, arXiv:cond-mat/0403409), while its gaps are usually too narrow, and its spin splittings have had only one test against measurement (Sakano et al., arXiv:1205.3005)."}, "notes": ["The bands, and so the gap, were made self-consistent with spin–orbit coupling, with no atom moved.", "The crystal has an inversion, which with time reversal keeps every level twofold, so no band's spins are split.", "Coordinates of k are in the reciprocal axes of the conventional cell."], "caution": "The crystal's structure or ground state is in some doubt; see the notes after the results.", "structure": {"cell": {"a": 8.216, "c": 11.992}, "sites": [["Cs", "4d", 0, 0.5, 0.25], ["Au", "2a", 0, 0, 0], ["Au", "2b", 0, 0, 0.5], ["I", "4e", 0, 0, 0.2183], ["I", "8h", 0.2689, 0.2689, 0]], "relaxed_in": "r²SCAN+rVV10", "starting_structure": "a measured one from the Crystallography Open Database"}, "values": {"r²SCAN_gap_without_the_coupling_eV": 0.54, "r²SCAN_gap_with_the_coupling_eV": 0.5, "valence_top_at": "near k = (0.42, 0, 0)", "conduction_bottom_at": "near k = (0.49, 0, 0.12)", "valence_spin_splitting_meV": 0, "valence_spin_splitting_coefficient_α_eV_Å": 0, "conduction_spin_splitting_meV": 0, "conduction_spin_splitting_coefficient_α_eV_Å": 0}, "measured": ["Measured: band gap 1.06 eV (powder, optical absorption edge).", "Measured: band gap 1.31 eV."], "ground_state": {"method": "r²SCAN+rVV10", "program": "dft", "energy_above_hull_meV_per_atom": 0, "magnetic_order": "none"}, "notes_on_the_results": {"notes": ["Without the coupling, neither edge is a threefold level that lies clear of the other bands, so no split-off energy is given.", "The remaining notes are on the crystal's structure and ground state.", "Only estimates put some other structures of this formula higher, so one may still be lower. They rest partly on a stored DFT result in the DFT code's r²SCAN, shifted by a fit to the scale of the DFT code's r²SCAN+rVV10, and partly on a structure that a learned potential relaxed, and DFT didn't.", "In our tests on compounds of Rh, Ir, Pd, Pt or Au with oxygen or a halogen, so narrow a gap in r²SCAN+rVV10 was typically 45 to 65% narrower than HSE06's, which may itself be too wide."]}, "run_times": {"this_property": ["r²SCAN single point, 2 runs (10 atoms): 11 s (3×3×3 k-mesh) and 21 s (5×5×5 k-mesh) on 4 vCPUs.", "r²SCAN single point with band energies (10 atoms, 75 k-points, bands at 60 k-points): 8 s on 16 vCPUs (AMD EPYC).", "r²SCAN single point with band energies, 3 runs (10 atoms, 75 k-points): from 16 s (bands at 22 k-points) to 23 s (bands at 33 k-points) on 4 vCPUs (Intel Xeon), summing to 58 s.", "r²SCAN+SOC single point with band energies (10 atoms, 75 k-points, with a search for the band edges over many further k-points): 19 s on 16 vCPUs (AMD EPYC).", "Together these used 13 vCPU-minutes."]}}